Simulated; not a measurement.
{"formula": "Na2InCrS4", "space_group": "P2/m", "property": "band gap", "method": {"name": "HSE06, without phonons or spin–orbit coupling", "program": "dft", "known_error": "In our tests on 44 magnetic insulators of 3d metals, HSE06 missed the measured gap, mostly an edge of absorption, by 0.7 eV on average, and was usually too wide."}, "notes": ["Whether the gap is direct is judged in the zone of the magnetic cell, which is twice as large as the crystal's primitive cell and folds its bands.", "HSE06 can open a false gap in a magnetic chalcogenide, pnictide or intermetallic compound of V, Cr, Fe, Co or Ni that is really a metal, or make a real gap far too wide: in one of our tests three times the measured one.", "HSE06 with spin–orbit coupling isn't set up here for magnets.", "Spin–orbit coupling, which is left out, may change this gap.", "The remaining notes are on the crystal's structure and ground state.", "r²SCAN can choose the wrong magnetic order, or give one to a crystal that really has none."], "values": {"band_gap_eV": 2.48, "gap_type": "indirect", "least_direct_gap_eV": 2.72, "band_gap_with_spin_orbit_eV": null}, "structure": {"cell": {"a": 6.437, "b": 3.703, "c": 6.885, "beta": 108.18}, "sites": [["Na", "1a", 0, 0, 0], ["Na", "1e", 0.5, 0.5, 0], ["In", "1f", 0, 0.5, 0.5], ["Cr", "1g", 0.5, 0, 0.5], ["S", "2m", 0.255, 0, 0.7146], ["S", "2n", 0.2811, 0.5, 0.2946]], "relaxed_in": "r²SCAN", "starting_structure": "a calculated one from the Alexandria database"}, "ground_state": {"method": "r²SCAN", "program": "dft", "energy_above_hull_meV_per_atom": 26, "band_gap_eV": 1.75, "magnetic_order": "antiferromagnetic"}, "run_times": {"this_property": ["HSE06 single point with band energies (16 atoms, 30 k-points, bands at 10 k-points, spin-polarised): 33 s on 16 vCPUs (Intel Xeon)."]}}